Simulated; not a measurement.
{"formula": "CoNi9Zn2", "space_group": "P4/mmm", "property": "Bader charges", "method": {"name": "r²SCAN, with Bader's analysis of the density", "program": "our DFT code", "known_error": "In our tests on over 100 crystals, our DFT code's and VASP's mean charges of an element differed by 0.01 e in the median, and by about 0.3 e at most, in perchlorates, where our DFT code's match a calculation with all the electrons."}, "notes": ["A Bader charge is not an oxidation state: in a salt it's usually smaller, and in an alloy it also counts how the atoms share the space.", "Our own script averages the atoms' charges, and gives any maximum of the density on a bond between two like atoms of a non-metal or metalloid to those atoms.", "Electrons between the atoms, as in an electride, count as an atom's unless the density has a maximum there.", "The remaining notes are on the crystal's structure and ground state.", "r²SCAN puts the magnetic metals Cr, Fe and Co too low in energy beside many of their compounds, so one that has been made can seem unstable, most of all where that element is among its competing phases.", "r²SCAN can give a metal moments that are too large, or that the real one lacks, and can choose the wrong order."], "structure": {"cell": {"a": 3.514, "c": 10.574}, "sites": [["Co", "1a", 0, 0, 0], ["Ni", "1c", 0.5, 0.5, 0], ["Ni", "2e", 0, 0.5, 0.5], ["Ni", "2h", 0.5, 0.5, 0.3315], ["Ni", "4i", 0, 0.5, 0.1612], ["Zn", "2g", 0, 0, 0.3325]], "relaxed_in": "r²SCAN", "starting_structure": "a calculated one from the Alexandria database"}, "values": {"mean_charges_e": {"Co": 0.25, "Ni": -0.1, "Zn": 0.31}, "mean_basin_volumes_Å3": {"Co": 10.3, "Ni": 11.0, "Zn": 10.5}}, "ground_state": {"method": "r²SCAN", "program": "our DFT code", "energy_above_hull_meV_per_atom": 11, "magnetic_order": "ferromagnetic"}, "run_times": {"this_property": ["Our DFT code, r²SCAN single point with Bader charges (12 atoms, 726 k-points, spin-polarised): 63 s on 16 vCPUs (AMD EPYC)."]}}